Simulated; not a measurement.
{"formula": "NaAc2OsO6", "space_group": "P2_1/c", "property": "Bader charges", "method": {"name": "r²SCAN, with Bader's analysis of the density", "program": "our DFT code", "known_error": "In our tests on over 100 crystals, our DFT code's and VASP's mean charges of an element differed by 0.01 e in the median, and by about 0.3 e at most, in perchlorates, where our DFT code's match a calculation with all the electrons."}, "notes": ["A Bader charge is not an oxidation state: in a salt it's usually smaller, and in an alloy it also counts how the atoms share the space.", "Our own script averages the atoms' charges, and gives any maximum of the density on a bond between two like atoms of a non-metal or metalloid to those atoms.", "The values leave out spin–orbit coupling.", "The remaining notes are on the crystal's structure and ground state.", "With spin–orbit coupling a gap in r²SCAN is usually too narrow, so it needn't be nearer the real one than the gap without.", "The magnetic orders were compared without spin–orbit coupling, which is strong on Os, and can change which is lowest.", "r²SCAN can choose the wrong magnetic order, or give one to a crystal that really has none."], "caution": "The crystal's structure or ground state is in some doubt; see the notes after the results.", "values": {"mean_charges_e": {"Na": 0.86, "Ac": 2.29, "Os": 2.27, "O": -1.29}, "mean_basin_volumes_Å3": {"Na": 7.1, "Ac": 21.1, "Os": 10.6, "O": 13.5}}, "structure": {"cell": {"a": 5.771, "b": 5.951, "c": 10.022, "beta": 125.08}, "sites": [["Na", "2a", 0, 0, 0], ["Ac", "4e", 0.2387, 0.0514, 0.749], ["Os", "2d", 0.5, 0, 0.5], ["O", "4e", 0.1818, 0.1857, 0.4585], ["O", "4e", 0.2692, 0.7266, 0.4512], ["O", "4e", 0.3538, 0.0276, 0.2685]], "relaxed_in": "r²SCAN", "starting_structure": "a calculated one from the Alexandria database"}, "ground_state": {"method": "r²SCAN", "program": "our DFT code", "energy_above_hull_meV_per_atom": 0, "magnetic_order": "antiferromagnetic"}, "notes_on_the_results": {"notes": ["The remaining notes are on the crystal's structure and ground state.", "The ground state's band edges weren't searched for again with spin–orbit coupling, so its gap with that may be too wide.", "Without a U, the gap in r²SCAN of a compound with moments on an open d shell can be several times too narrow."]}, "run_times": {"this_property": ["Our DFT code, r²SCAN single point with Bader charges (40 atoms, 80 k-points, spin-polarised): 4.5 min on 16 vCPUs (Intel Xeon)."]}}